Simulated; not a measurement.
{"formula": "Zn4Ga4Sn", "space_group": "C2/m", "property": "electric field gradients and quadrupole couplings", "method": {"name": "r²SCAN", "program": "dft", "known_error": "In our tests on 74 crystals, 83 quadrupole couplings of various elements lay typically 10% from the measured ones, and within 25% four times in five, though small ones can be far off."}, "notes": ["The gradients are for atoms at rest. Vzz is the tensor's principal value of largest size. A coupling is the size of eQVzz/h, for the isotope's tabulated quadrupole moment Q (Stone, IAEA, INDC(NDS)-0833, 2021). A site's number counts its element's sites in the structure's order.", "Spin–orbit coupling is left out, which can move the gradients at and beside Sn. In our tests it moved some heavy elements' by next to nothing, and Bi's in Bi₂Se₃ by over half.", "The remaining notes are on the crystal's structure and ground state.", "r²SCAN puts grey tin, the reference for Sn, about 0.1 eV per atom too far below white tin, the metal (against the real difference in Mehl et al., arXiv:2010.07168). So a metal's formation energy can be about 0.1 eV too high for each Sn atom, as our fit to measured intermetallics also finds, with a wide scatter. That changes its energy above the hull only where elemental Sn is a competing phase."], "caution": "Some of these results are doubtful; see the notes after them.", "values": {"sites": {"Zn1": {"Vzz_1e21_V_per_m2": 1.86, "asymmetry": 0.72, "isotope": "67Zn", "quadrupole_coupling_size_MHz": 5.48, "highest_NQR_line_MHz": 1.52}, "Zn2": {"Vzz_1e21_V_per_m2": -2.75, "asymmetry": 0.34, "isotope": "67Zn", "quadrupole_coupling_size_MHz": 8.12, "highest_NQR_line_MHz": 2.38}, "Ga": {"Vzz_1e21_V_per_m2": -5.72, "asymmetry": 0.31, "Vzz_axis": "at 33° to its shortest bond (to Ga)", "isotope": "69Ga", "quadrupole_coupling_size_MHz": 23.7, "highest_NQR_line_MHz": 12.0}, "Sn": {"Vzz_1e21_V_per_m2": -13.3, "asymmetry": 0.26}}}, "structure": {"cell": {"a": 8.013, "b": 9.81, "c": 4.207, "beta": 105.58}, "sites": [["Zn", "4g", 0, 0.3693, 0], ["Zn", "4i", 0.3346, 0, 0.4287], ["Ga", "8j", 0.1664, 0.1991, 0.6954], ["Sn", "2a", 0, 0, 0]], "relaxed_in": "r²SCAN", "starting_structure": "a calculated one from the Alexandria database"}, "ground_state": {"method": "r²SCAN", "program": "dft", "energy_above_hull_meV_per_atom": 100, "magnetic_order": "none"}, "notes_on_the_results": {"notes": ["By Löwdin's projections, Ga's p orbital along the axis of Vzz holds 0.90 electrons, and the two across it 0.76 each on average. These counts move charge from anions to cations, so they compare only between sites with like neighbours, and to about 0.03 electron. In our tests an imbalance of under 0.2 electron followed the gradient poorly.", "At Zn1, Zn2 and Sn, a coarser mesh of k-points may change the gradient by up to a quarter, or by 0.04 × 10²¹ V/m² where it is small.", "The remaining notes are on the crystal's structure and ground state.", "The crystal's relaxation moved far from the starting structure."]}, "run_times": {"this_property": ["r²SCAN single point with electric field gradients, 2 runs (9 atoms): 23 s (1,215 k-points) and 55 s (2,880 k-points) on 16 vCPUs (AMD EPYC).", "r²SCAN single point (9 atoms, 540 k-points): 15 s on 16 vCPUs (AMD EPYC).", "Together these used 25 vCPU-minutes."]}}